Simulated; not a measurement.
{"formula": "Sr5Te4S", "space_group": "I4/mmm", "property": "relaxed structure and formation energy", "method": {"name": "r²SCAN+rVV10", "program": "dft", "known_error": "On compounds with a large volume per atom in our tests, it missed measured formation enthalpies by 0.06 eV per atom and volumes by 1.7% on average. Its competing phases and elements may have used any of our builds. Put on one zero, their energies agreed within 0.13 meV per atom in nine of ten, but about one magnetic run in fifty ended in another state."}, "notes": ["A learned potential took the relaxation's first steps, and DFT finished it. No distortion of lower symmetry was looked for, except any that an order of spins or orbitals brings, so the crystal may be unstable against one.", "The values with spin–orbit coupling rest on a further run, with no atom moved. All the others leave it out.", "The hull is built from a list of measured and predicted phases of these elements, in the same method. Most of those were relaxed by a learned potential and then loosely by DFT, which in a few left the potential's cell as it was.", "A label such as Sr1 counts that element's sites, in the structure's order.", "The formation energy is relative to fcc Sr (ferromagnetic in r²SCAN+rVV10, unlike the real metal; the moments lower that metal by about 8 meV per Sr atom), trigonal Te and orthorhombic S₈.", "Our list of phases has no other structure of this formula, so none was compared.", "The gap in r²SCAN+rVV10 is typically 20 to 30% too narrow, by our tests.", "With spin–orbit coupling a gap in r²SCAN+rVV10 is usually too narrow, so it needn't be nearer the real one than the gap without."], "structure": {"cell": {"a": 4.643, "c": 32.65}, "sites": [["Sr", "2a", 0, 0, 0], ["Sr", "4e", 0, 0, 0.2001], ["Sr", "4e", 0, 0, 0.407], ["Te", "4e", 0, 0, 0.0985], ["Te", "4e", 0, 0, 0.3025], ["S", "2b", 0, 0, 0.5]], "relaxed_in": "r²SCAN+rVV10", "before_relaxation": {"source": "a calculated one from the Alexandria database", "space_group": "I4/mmm", "cell": {"a": 4.682, "c": 32.925}, "sites": [["Sr", "2a", 0, 0, 0], ["Sr", "4e", 0, 0, 0.2001], ["Sr", "4e", 0, 0, 0.4075], ["Te", "4e", 0, 0, 0.0983], ["Te", "4e", 0, 0, 0.3025], ["S", "2b", 0, 0, 0.5]]}}, "values": {"formation_energy_eV_per_atom": -2.086, "energy_above_hull_meV_per_atom": 44, "cohesive_energy_eV_per_atom": 4.37, "band_gap_eV": 2.05, "gap_is_direct": false, "least_direct_gap_eV": 2.09, "density_g_per_cm3": 4.63, "volume_Å3_per_atom": 35.19, "magnetic_order": "none", "formation_energy_with_spin_orbit_eV_per_atom": -2.079, "band_gap_with_spin_orbit_eV": 1.78, "least_direct_gap_with_spin_orbit_eV": 1.82, "dimensions_of_bonding": 3, "is_polar": false, "nearest_neighbours_Å": {"Sr–S": 3.04, "Sr–Te": 3.22}, "neighbours": {"Sr1": "2 Te at 3.22 Å and 4 S at 3.28 Å [SrTe₂S₄ octahedron]", "Sr2": "6 Te (4 at 3.28, 1 at 3.32 and 1 at 3.34 Å) [SrTe₆ octahedron]", "Sr3": "1 S at 3.04 Å and 5 Te (4 at 3.29 and 1 at 3.41 Å) [SrSTe₅ octahedron, angles 87 to 93°]", "Te1": "6 Sr (1 at 3.22, 4 at 3.29 and 1 at 3.32 Å)", "Te2": "6 Sr (4 at 3.28, 1 at 3.34 and 1 at 3.41 Å)", "S": "6 Sr (2 at 3.04 and 4 at 3.28 Å)"}, "lowest_mixture_of_other_formulas": [{"formula": "SrTe", "space_group": "Fm-3m", "share_of_atoms": 0.8, "formation_energy_eV_per_atom": -2.04, "structure_is_from": "the Materials Project"}, {"formula": "SrS", "space_group": "Fm-3m", "share_of_atoms": 0.2, "formation_energy_eV_per_atom": -2.489, "structure_is_from": "the Materials Project"}], "energy_above_that_mixture_meV_per_atom": 44}, "notes_on_the_results": {"notes": ["Through its 2 Te and 4 S, Sr1 shares edges with 12 Sr, and corners with 6 Sr (Sr–Te/S–Sr 180°). Through its 6 Te, Sr2 shares edges with 12 Sr, and corners with 6 Sr (Sr–Te–Sr 177 to 180°). Through its 5 Te and 1 S, Sr3 shares edges with 12 Sr, and corners with 6 Sr (Sr–S/Te–Sr 174 to 180°).", "No moments survive from a start with parallel spins.", "The band gap is indirect, from Γ to the zone-boundary point k = (0, 0, 1). At their nearest, the two edges' k-points lie 0.19 Å⁻¹ apart. The least direct gap lies at the zone-boundary point k = (0, 0, 1). Here k is in the reciprocal axes of the conventional cell."]}, "run_times": {"relaxation_and_ground_state": ["The learned potential PET-MAD, first guess at the structure, which DFT may not use (10 atoms): 10 s on 4 vCPUs (AMD EPYC).", "r²SCAN+rVV10 single point, 2 runs (10 atoms, 25 k-points): 7 s and 12 s (spin-polarised) on 4 vCPUs (AMD EPYC).", "r²SCAN+rVV10 relaxation (10 atoms, 25 k-points, 5 steps): 11 s on 4 vCPUs (AMD EPYC).", "r²SCAN+rVV10 relaxation (10 atoms, 128 k-points, 2 steps): 7 s on 16 vCPUs (AMD EPYC).", "r²SCAN+rVV10 single point with band energies (10 atoms, 25 k-points, bands at 49 k-points): 11 s on 16 vCPUs (AMD EPYC).", "r²SCAN+rVV10 single point with band energies (10 atoms, 25 k-points, bands at 17 k-points): 10 s on 4 vCPUs (AMD EPYC).", "r²SCAN+rVV10+SOC single point with band energies, 2 runs (10 atoms, 25 k-points): 10 s (with a search for the band edges over many further k-points) and 12 s (bands at 9 k-points) on 16 vCPUs (AMD EPYC).", "Together these used 14 vCPU-minutes."]}}